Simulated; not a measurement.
{"formula": "Ba3Ho2P4S16", "space_group": "Pbcn", "property": "relaxed structure and ground state", "method": {"name": "RPBE", "program": "our DFT code", "in_general": "The crystal is relaxed with density functional theory in our DFT code, a plane-wave PAW code, using RPBE, a GGA functional, with spin. DFT starts from a learned potential's guess (PET-MAD or PET-OMat) where that lies near the starting structure, and from the starting structure too where the guess goes far. A few collinear magnetic orders are tried wherever a moment survives, and the relaxation keeps the starting symmetry unless such an order lowers it. All this is at 0 K, for perfectly ordered crystals, without zero-point energy, spin–orbit coupling, a Hubbard U or long-range dispersion forces.", "caveats": ["Holding 4f in the core can leave false steps in formation energy against La and Lu, which keep it in the valence. We haven't measured them in RPBE. A frozen 4f shell overstates the lanthanides' contraction. In our r²SCAN tests against measured cells, insulators' volumes were typically 2% too large with Pr or Nd and 1 to 2% too small with Dy to Tm, against 0.5% too large with Y, La or Lu.", "Our PAW files hold the 4f electrons of Ho in the core, as those of a trivalent ion, so its 4f moments and levels are left out unless a method treats that shell by name."]}, "notes": ["Ho is calculated as trivalent, with its 4f electrons held in the core, so their moment and levels are left out. Its PAW file is pslibrary's, regenerated by Quantum ESPRESSO 7.5's atomic code with an added f projector that was set by agreement with VASP.", "Holding 4f in the core can leave false steps in formation energy against La and Lu, which keep it in the valence. We haven't measured them in RPBE. A frozen 4f shell overstates the lanthanides' contraction. In our r²SCAN tests against measured cells, insulators' volumes were typically 2% too large with Pr or Nd and 1 to 2% too small with Dy to Tm, against 0.5% too large with Y, La or Lu."], "values": {"volume_Å3_per_atom": 27.68, "density_g_per_cm3": 3.31, "formation_energy_eV_per_atom": -1.13, "band_gap_eV": 2.52, "least_direct_gap_eV": 2.52, "magnetic_order_without_4f_moments": "none"}, "structure": {"cell": {"a": 19.957, "b": 10.649, "c": 13.027}, "sites": [["Ba", "4c", 0, 0.1083, 0.25], ["Ba", "8d", 0.2254, 0.2053, 0.5897], ["Ho", "8d", 0.072, 0.3749, 0.886], ["P", "8d", 0.1004, 0.4951, 0.1401], ["P", "8d", 0.1312, 0.0716, 0.9463], ["S", "8d", 0.0177, 0.3885, 0.0974], ["S", "8d", 0.0339, 0.1259, 0.9135], ["S", "8d", 0.0666, 0.3245, 0.6698], ["S", "8d", 0.1498, 0.0733, 0.1033], ["S", "8d", 0.1487, 0.1019, 0.386], ["S", "8d", 0.148, 0.4366, 0.2683], ["S", "8d", 0.1632, 0.4957, 0.515], ["S", "8d", 0.1879, 0.2167, 0.8805]], "relaxed_in": "RPBE", "starting_structure": "a measured one from the Crystallography Open Database", "before_relaxation": {"space_group": "Pbcn", "cell": {"a": 19.088, "b": 10.248, "c": 12.565}, "sites": [["Ba", "4c", 0, 0.1194, 0.25], ["Ba", "8d", 0.2275, 0.2105, 0.6114], ["Ho", "8d", 0.0733, 0.372, 0.8869], ["P", "8d", 0.1023, 0.4949, 0.1396], ["P", "8d", 0.131, 0.0621, 0.9515], ["S", "8d", 0.0157, 0.3869, 0.0988], ["S", "8d", 0.0315, 0.1194, 0.9145], ["S", "8d", 0.0691, 0.3194, 0.6691], ["S", "8d", 0.1469, 0.0697, 0.113], ["S", "8d", 0.1502, 0.1173, 0.3942], ["S", "8d", 0.1522, 0.4328, 0.2698], ["S", "8d", 0.1677, 0.494, 0.5137], ["S", "8d", 0.1921, 0.2078, 0.8853]]}}, "measured": ["The calculation began from the structure of COD 4000673 (Klawitter et al., Chemistry of Materials, 2005, doi:10.1021/cm051860n)."], "notes_on_the_results": {"notes": ["Relaxed Ba₃Ho₂P₄S₁₆: space group Pbcn, 100 atoms in the primitive cell, 27.68 Å³ per atom, 3.31 g/cm³", "Neighbours: Ba1 has 8 S at 3.35 to 3.60 Å [distorted BaS₈ cube]. Ba2 has 9 S at 3.25 to 3.86 Å. Ho has 8 S at 2.78 to 3.10 Å. P1 and P2 have 4 S at 2.02 to 2.10 Å. S1 and S3 have 1 P at 2.07 to 2.08 Å, 2 Ho at 2.87 to 3.10 Å and 1 Ba at 3.57 to 3.60 Å. S2 has 1 P at 2.07 Å, 1 Ho at 2.78 Å and 1 Ba at 3.35 Å. S4 has 1 P at 2.08 Å and 3 Ba (1 at 3.33, 1 at 3.43 and 1 at 3.57 Å). S5 has 1 P at 2.04 Å and 2 Ba at 3.25 and 3.46 Å. S6 has 1 P at 2.02 Å, 1 Ho at 2.95 Å and 1 Ba at 3.75 Å. S7 has 1 P at 2.06 Å, 1 Ho at 2.83 Å and 2 Ba at 3.30 and 3.47 Å. S8 has 1 P at 2.10 Å, 1 Ho at 2.86 Å and 2 Ba at 3.33 and 3.86 Å. The shortest Ba–P distance is 3.96 Å.", "Formation energy: −1.130 eV per atom, from bcc Ba (space group Im-3m), hcp Ho (space group P6_3/mmc), black P (space group Cmce; measured enthalpies usually start from red P or else from white P, which lies higher) and orthorhombic S₈ (space group Fddd).", "Magnetism: no moments survive from a start with parallel spins. Ho's 4f moment is left out, since its 4f electrons are held in the core.", "Band gap (RPBE): 2.52 eV, direct, at a point near k = (0, 0, 0.11). Here k is in the reciprocal axes of the conventional cell."]}, "run_times": {"this_calculation": ["The learned potential PET-OMat, first guess at the structure, which DFT may not use (100 atoms): 23 s on 4 vCPUs (AMD EPYC).", "Our DFT code, RPBE single point, 2 runs (100 atoms): 1.9 min (18 k-points) and 2.6 min (4 k-points, spin-polarised) on 16 vCPUs (Intel Xeon).", "Our DFT code, RPBE relaxation (100 atoms, 4 k-points, 10 steps): 11 min on 16 vCPUs (AMD EPYC).", "Our DFT code, RPBE single point with band energies, 3 runs (100 atoms, 4 k-points): from 2.0 min (bands at 5 k-points) to 13 min (bands at 19 k-points) on 16 vCPUs (Intel Xeon), summing to 17 min.", "Together these used 8.7 vCPU-hours."]}}